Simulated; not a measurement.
{"formula": "Ti6Nb2Mo", "space_group": "P-3m1", "property": "magnetic moments under pressure", "method": {"name": "r²SCAN, from cells of slightly less and more volume with the shape and atoms relaxed, at 0 K", "program": "dft", "known_error": "In our tests of r²SCAN on three strongly magnetic metals, the net moment's fall with pressure was within 12% of the measured one in two of them, but three times too small in YFe₂, and in 29 crystals whose d ln m/d ln V was 1 or more, another meta-GGA found no magnetic order in half, and typically differed by a factor of two in the rest."}, "notes": ["The remaining notes are on the crystal's structure and ground state.", "r²SCAN can give a metal moments that are too large, or that the real one lacks, and can choose the wrong order."], "caution": "Some of these results are doubtful; see the notes after them.", "structure": {"cell": {"a": 4.547, "c": 8.622}, "sites": [["Ti", "2c", 0, 0, 0.3263], ["Ti", "2d", "1/3", "2/3", 0.0994], ["Ti", "2d", "1/3", "2/3", 0.7777], ["Nb", "2d", "1/3", "2/3", 0.4443], ["Mo", "1a", 0, 0, 0]], "relaxed_in": "r²SCAN", "starting_structure": "a calculated one from the Alexandria database"}, "values": {"log_moment_slope_with_log_volume": 2.09, "hydrostatic_bulk_modulus_GPa": 130}, "ground_state": {"method": "r²SCAN", "program": "dft", "energy_above_hull_meV_per_atom": 59, "magnetic_order": "ferromagnetic"}, "notes_on_the_results": {"notes": ["With 2% less and more volume (steps of 0.02 in ln V), and the shape and atoms relaxed, in the same magnetic order, the pressure changes by +2.70 and −2.48 GPa, which is a bulk modulus of 130 GPa. Each 1% of volume changes a by 0.30% and c by 0.41%.", "The integral of the spin density's size, which is 0.76 μB per atom, changes by −3.82% when squeezed and by +4.54% when stretched, so d ln m/d ln V is 2.09. The net moment changes by −0.075 and +0.110 μB per formula unit.", "In this method a strain lowers the structure's energy, so it is mechanically unstable, and these results are for it with its symmetry kept."]}, "run_times": {"this_property": ["r²SCAN relaxation in a fixed cell, 7 runs (9 atoms, 726 k-points, spin-polarised): from 19 s (1 step) to 48 s (4 steps) on 16 vCPUs (Intel Xeon), summing to 4.0 min."]}}